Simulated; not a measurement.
{"formula": "Zn4InAs3", "space_group": "R-3m", "property": "relaxed structure and formation energy", "method": {"name": "r²SCAN", "program": "our DFT code", "known_error": "On compounds other than oxides and halides in our tests, it missed measured formation enthalpies by 0.06 eV per atom and volumes by 1.6% on average. Its competing phases and elements may have used one too. Put on one zero, their energies agreed within 0.13 meV per atom in nine of ten, but about one magnetic run in fifty ended in another state."}, "notes": ["A learned potential took the relaxation's first steps, and DFT finished it. No distortion of lower symmetry was looked for, except any that an order of spins or orbitals brings, so the crystal may be unstable against one.", "The hull is built from a list of measured and predicted phases of these elements, in the same method. Most of those were relaxed by a learned potential and then loosely by DFT, which in a few left the potential's cell as it was.", "The states at the Fermi level are averaged over about 0.1 eV.", "A label such as Zn1 counts that element's sites, in the structure's order.", "Our list of phases has no other structure of this formula, so none was compared."], "structure": {"cell": {"a": 4.139, "c": 34.349}, "sites": [["Zn", "6c", 0, 0, 0.1976], ["Zn", "6c", 0, 0, 0.4141], ["In", "3a", 0, 0, 0], ["As", "3b", 0, 0, 0.5], ["As", "6c", 0, 0, 0.2694]], "relaxed_in": "r²SCAN", "before_relaxation": {"source": "a calculated one from the Open Quantum Materials Database", "space_group": "R-3m", "cell": {"a": 4.195, "c": 34.435}, "sites": [["Zn", "6c", 0, 0, 0.197], ["Zn", "6c", 0, 0, 0.4147], ["In", "3a", 0, 0, 0], ["As", "3b", 0, 0, 0.5], ["As", "6c", 0, 0, 0.2695]]}}, "values": {"formation_energy_eV_per_atom": -0.142, "energy_above_hull_meV_per_atom": 93, "cohesive_energy_eV_per_atom": 2.25, "band_gap_eV": 0.0, "states_at_fermi_level_per_eV_per_atom": 0.11, "unenhanced_sommerfeld_coefficient_mJ_per_K2_per_mol_of_atoms": 0.26, "density_g_per_cm3": 5.87, "volume_Å3_per_atom": 21.24, "magnetic_order": "none", "dimensions_of_bonding": 3, "is_polar": false, "nearest_neighbours_Å": {"Zn–As": 2.46, "In–As": 3.25}, "neighbours": {"Zn1": "4 As (1 at 2.47 and 3 at 2.62 Å) and 6 Zn (3 at 3.04 and 3 at 3.20 Å) [ZnAs₄ tetrahedron, angles 105 to 114°]", "Zn2": "4 As (3 at 2.46 and 1 at 2.95 Å) and 3 Zn at 3.04 Å [ZnAs₄ tetrahedron, uneven bonds, angles 104 to 115°]", "In": "6 As at 3.25 Å [InAs₆ octahedron, angles 79 to 101°]", "As1": "8 Zn (6 at 2.62 and 2 at 2.95 Å)", "As2": "4 Zn (3 at 2.46 and 1 at 2.47 Å) and 3 In at 3.25 Å"}, "shortest_distances_of_other_pairs_Å": {"Zn–In": 3.66}, "lowest_mixture_of_other_formulas": [{"formula": "Zn3As2", "space_group": "I4_1/acd", "share_of_atoms": 0.625, "formation_energy_eV_per_atom": -0.221, "structure_is_from": "the Materials Project"}, {"formula": "InAs", "space_group": "F-43m", "share_of_atoms": 0.25, "formation_energy_eV_per_atom": -0.39, "structure_is_from": "the Materials Project"}, {"formula": "Zn", "share_of_atoms": 0.125}], "energy_above_that_mixture_meV_per_atom": 93}, "repeats": [{"of": "relaxation and ground state", "report": ["VASP relaxed Zn₄InAs₃ again in r²SCAN, from our DFT code's structure but with its own starting spins, with VASP's own PAW files and energies of the elements. Our DFT code's values are in brackets.", "It has space group R-3m, with a = 4.141 Å (4.139 Å), c = 34.287 Å (34.349 Å), and no atom shifted by more than 0.006 Å within the cell.", "Formation energy: −0.144 eV per atom (−0.142).", "Volume: 21.22 Å³ per atom (21.24).", "Gap: 0.00 eV (0.00)."], "run_times": {"this_calculation": ["The learned potential PET-OMat, finite-difference Hessian to precondition DFT's relaxation, 3 runs (8 atoms): 7 to 11 s each on 4 vCPUs (Intel Xeon), summing to 28 s."]}}], "notes_on_the_results": {"notes": ["Through its 4 As, Zn1 shares edges with 6 Zn, and corners with 12 Zn (Zn–As–Zn 105 to 180°) and 3 In. Through its 4 As, Zn2 shares edges with 3 Zn and 3 In, and corners with 10 Zn (Zn–As–Zn 114 to 180°) and 3 In. Through its 6 As, In shares edges with 6 Zn and 6 In, and corners with 12 Zn.", "The formation energy is relative to hcp Zn, tetragonal In and black As (not its usual form).", "No lower state came from starting with parallel spins.", "Its electrons could fill whole bands, but these overlap the next by at least 0.98 eV."]}, "run_times": {"relaxation_and_ground_state": ["The learned potential PET-MAD, first guess at the structure, which DFT may not use (8 atoms): 13 s on 4 vCPUs (AMD EPYC).", "Our DFT code, r²SCAN single point, 4 runs (8 atoms): from 7 s (196 k-points, light settings) to 15 s (64 k-points, spin-polarised) on 4 vCPUs (AMD EPYC), summing to 45 s.", "Our DFT code, r²SCAN relaxation, 2 runs (8 atoms): 12 s (675 k-points, 5 steps) and 14 s (338 k-points, 6 steps) on 16 vCPUs (AMD EPYC).", "Our DFT code, r²SCAN single point with band energies (8 atoms, 338 k-points, bands at 140 k-points): 11 s on 16 vCPUs (AMD EPYC).", "Together these used 14 vCPU-minutes."]}}